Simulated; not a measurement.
{"material": "amorphous SiO₂/largely crystalline HfO₂ with an oxide layer of 75% Lu and 25% V", "family": "dipole layers between amorphous silica and largely crystalline hafnia", "design": {"dopant": "Lu", "codopant": "V", "share": 25}, "added_cations_1e14_per_cm2": {"Lu": 5.44, "V": 1.81}, "method": "Learned potentials made this structure. NEP89 quenched the two films, and PET-MAD relaxed them, and then, with every mass set to 25 u, melted the middle of the stack at 5000 K, held it at 3200 K for 4.5 ps, cooled it to 1400 K in 9 ps and then to 100 K, and relaxed it. r²SCAN at 500 eV (PAW, Γ point, dipole correction) then relaxed it for up to 12 steps, towards 0.12 eV/Å. Atoms tagged 0 stayed where the potentials put them, and those tagged 2 moved as one body. The undoped stacks' and crystalline oxides' values were calculated beforehand in the DFT code, with the same PAW files. A threshold shift is the vacuum step of a blank, which is the same stack with a layer of HfO₂, less this stack's.", "check_against_measurements": "This method missed its check: for six elements, differences between mean shifts were 0.32 V off, where 0.25 was allowed and predicting no change gives 0.44. That supports a large change's direction, and not its size. The other quantities are unchecked. No measured shift was compared for Lu. No measured shift was compared for V.", "limits": "There is no silicon channel, gate metal or fixed charge, and the layer was put at the interface by hand. The potentials have no explicit long-range electrostatics. PET-MAD's energies favour large dipoles more than r²SCAN's do, so it probably exaggerates differences between layers. The slab's free faces can set its gap. The melt's height is fixed by an assumed volume for each oxide, which the added thickness mostly repeats.", "note": "This is one small glass. Its step scatters from glass to glass by 0.6 to 1.2 V, depending on the layer, so only the mean of many is a prediction. A state's shares are as the DFT code divides it among the atoms, and another division would give other shares.", "zero_of_the_shifts": "The blank only adds HfO₂ to HfO₂, which should shift nothing, yet its vacuum step lies 0.26 ± 0.05 V from that of the stack with no layer, for an unknown cause. So the zero of these shifts is unsure by about that much, and those from the blank were mostly more negative than the measured ones. This layer's mean shift is negative from the blank and positive from the stack with no layer, so the calculation doesn't show which way it moves a threshold.", "threshold_shift_of_all_cells_V": {"mean": -0.107, "standard_error": 0.081, "cells": 127, "mean_from_the_stack_with_no_layer": 0.166}, "r2SCAN": {"vacuum_step_hafnia_less_silica_eV": -2.318, "slab_gap_eV": 1.988, "highest_filled_state_shares": {"O": 0.94, "Si": 0.03, "Hf": 0.0, "Lu": 0.03, "V": 0.0}, "lowest_empty_state_shares": {"O": 0.27, "Si": 0.0, "Hf": 0.03, "Lu": 0.01, "V": 0.7}, "threshold_shift_V": 0.701, "largest_force_left_eV_per_angstrom": 0.11, "dopants": {"Lu": {"effective_coordination_number": 4.69, "oxygen_bond_angstrom": 2.154, "share_of_its_oxygens_on_Si": 0.5, "share_of_its_oxygens_on_Hf": 0.46}, "V": {"effective_coordination_number": 3.7, "oxygen_bond_angstrom": 1.695, "share_of_its_oxygens_on_Si": 0.14, "share_of_its_oxygens_on_Hf": 0.43}}, "Si_O_Si_bridges": 42, "oxygens_on_one_Si": 12, "O_O_bonds": 0}, "structure_from_the_learned_potentials": {"cell_angstrom": [10.5, 10.5, 29.0], "elements": "O O O O Si O Si O O O O O Si O O Si Si Si O Si Si O O O Si O Si O O Si O O O Si O O O O O Si Si O O Si O O O O O Si Si O O O O O O Si Si O Si O O O Si Si O O Si O O Si O O Hf Hf O O O O O O O O O Hf Hf O Hf O Hf Hf Hf Hf O O Hf O Hf O O O O O O O O Hf Hf O Hf Hf Hf O O O Hf O O O O O O Hf O Hf O O O O O O Hf Hf O O O Hf O O O O Hf Hf O Lu O O Lu O O O Lu O O O O Lu O Lu O V O O Lu V", "tags": "1011000011011110101110010000111011011111000100010111010000001110010100101121121211222112121112222122121112122222112222212112111112122121111222121111111111111111111111", "positions_angstrom": [[4.145, 8.855, 9.397], [8.443, 6.073, 7.625], [6.666, 8.023, 11.993], [5.056, 10.159, 11.653], [9.724, 2.888, 8.107], [2.887, 0.908, 7.811], [4.263, 3.494, 6.779], [10.034, 6.24, 5.616], [0.643, 9.301, 9.993], [1.041, 8.832, 12.506], [4.219, 4.968, 6.112], [9.062, 6.384, 10.159], [3.536, 1.801, 9.011], [5.389, 6.654, 10.052], [1.35, 10.44, 15.811], [7.697, 0.242, 5.637], [2.703, 2.89, 11.732], [8.454, 5.959, 5.992], [0.085, 0.763, 11.84], [2.243, 9.146, 15.48], [0.876, 7.466, 13.365], [3.634, 6.554, 7.974], [2.22, 6.694, 5.81], [9.164, 1.976, 9.33], [1.938, 1.7, 6.725], [7.77, 4.581, 5.402], [6.352, 8.117, 5.896], [4.83, 7.526, 5.752], [6.7, 5.52, 12.225], [8.239, 2.706, 10.502], [4.418, 6.526, 12.501], [3.028, 2.708, 6.023], [8.904, 8.827, 8.765], [8.735, 5.29, 9.07], [8.655, 2.882, 6.919], [7.722, 4.118, 9.745], [1.226, 7.865, 14.939], [6.324, 5.75, 15.016], [2.647, 2.076, 10.315], [10.393, 2.262, 12.535], [7.491, 9.409, 8.28], [9.236, 10.458, 5.193], [0.541, 7.594, 7.71], [0.088, 9.686, 11.497], [6.641, 9.567, 5.164], [3.904, 3.24, 8.371], [10.012, 4.357, 8.741], [6.667, 9.706, 9.667], [6.643, 8.289, 7.479], [3.993, 7.233, 9.394], [5.768, 6.754, 11.631], [1.881, 6.322, 12.832], [7.672, 0.173, 7.271], [9.203, 3.078, 11.781], [0.144, 10.117, 7.478], [0.609, 8.67, 5.309], [5.844, 3.1, 6.608], [0.024, 8.908, 8.558], [0.727, 7.261, 6.11], [7.322, 1.73, 5.084], [3.034, 5.961, 11.798], [3.274, 4.407, 11.462], [2.82, 6.8, 10.427], [1.306, 0.767, 5.553], [0.179, 10.134, 5.847], [5.083, 10.022, 10.043], [0.671, 2.4, 7.526], [10.251, 2.112, 14.124], [3.73, 6.478, 6.376], [7.495, 7.1, 5.35], [4.84, 0.95, 9.371], [7.357, 3.101, 5.991], [5.146, 3.451, 18.124], [4.977, 1.823, 20.208], [7.464, 7.141, 23.488], [0.835, 3.848, 19.451], [3.351, 9.432, 14.375], [8.612, 1.891, 23.915], [2.447, 0.865, 18.534], [8.938, 3.642, 22.102], [7.518, 1.573, 19.785], [8.033, 6.916, 18.704], [3.362, 5.387, 23.913], [0.965, 3.638, 21.91], [0.926, 8.89, 23.868], [0.936, 0.126, 19.696], [8.905, 2.092, 18.376], [8.614, 8.889, 23.916], [6.361, 3.404, 19.768], [6.213, 3.643, 21.903], [6.634, 0.178, 16.101], [4.03, 1.762, 17.695], [1.042, 7.172, 19.705], [7.465, 3.641, 23.489], [3.368, 8.894, 23.912], [6.172, 8.892, 23.857], [4.804, 8.893, 22.382], [3.7, 5.414, 16.614], [10.056, 8.892, 22.393], [3.367, 1.892, 23.911], [7.581, 8.936, 16.804], [3.684, 3.641, 22.094], [4.026, 4.432, 14.153], [1.209, 5.514, 18.133], [7.499, 9.13, 19.776], [3.688, 7.142, 22.102], [1.425, 4.896, 15.278], [4.804, 1.893, 22.382], [7.468, 0.14, 23.489], [0.923, 1.893, 23.87], [10.055, 1.892, 22.394], [2.217, 3.64, 23.492], [6.152, 0.126, 19.876], [10.423, 2.017, 20.152], [8.937, 7.144, 22.097], [6.167, 5.392, 23.86], [2.217, 7.141, 23.493], [6.214, 7.14, 21.901], [0.966, 7.144, 21.908], [5.401, 5.311, 20.138], [3.687, 0.144, 22.095], [10.462, 5.462, 20.313], [7.995, 3.846, 18.795], [2.222, 0.141, 23.494], [2.772, 8.36, 16.773], [6.436, 7.268, 19.805], [0.111, 2.949, 17.696], [2.79, 2.773, 16.261], [5.258, 0.018, 18.045], [0.92, 5.396, 23.861], [5.374, 7.042, 18.122], [8.61, 5.394, 23.912], [4.801, 5.391, 22.384], [3.891, 5.232, 18.624], [6.171, 1.894, 23.856], [5.055, 8.844, 20.284], [0.188, 7.862, 17.926], [0.531, 6.441, 16.473], [7.923, 1.456, 16.763], [8.94, 0.141, 22.103], [0.966, 0.14, 21.913], [6.215, 0.14, 21.903], [8.974, 8.807, 18.435], [10.051, 5.394, 22.388], [4.84, 1.134, 15.891], [3.737, 8.695, 18.527], [7.219, 1.632, 11.093], [6.628, 10.488, 14.13], [0.768, 1.882, 15.878], [2.1, 9.021, 19.797], [9.078, 9.134, 11.73], [9.936, 6.827, 13.466], [7.238, 10.253, 12.014], [9.884, 0.154, 18.33], [9.192, 6.206, 16.25], [3.514, 2.068, 12.819], [1.198, 3.153, 12.217], [7.249, 6.748, 16.671], [2.778, 3.71, 19.282], [4.473, 0.481, 13.664], [3.018, 6.762, 19.48], [5.817, 4.786, 13.74], [10.159, 8.832, 20.241], [6.46, 3.356, 13.918], [8.556, 6.984, 11.992], [3.002, 4.367, 15.513]]}, "structure_after_r2SCAN": {"cell_angstrom": [10.5, 10.5, 29.0], "elements": "O O O O Si O Si O O O O O Si O O Si Si Si O Si Si O O O Si O Si O O Si O O O Si O O O O O Si Si O O Si O O O O O Si Si O O O O O O Si Si O Si O O O Si Si O O Si O O Si O O Hf Hf O O O O O O O O O Hf Hf O Hf O Hf Hf Hf Hf O O Hf O Hf O O O O O O O O Hf Hf O Hf Hf Hf O O O Hf O O O O O O Hf O Hf O O O O O O Hf Hf O O O Hf O O O O Hf Hf O Lu O O Lu O O O Lu O O O O Lu O Lu O V O O Lu V", "tags": "1011000011011110101110010000111011011111000100010111010000001110010100101121121211222112121112222122121112122222112222212112111112122121111222121111111111111111111111", "positions_angstrom": [[4.136, 8.85, 9.411], [8.443, 6.073, 7.625], [6.72, 7.971, 12.011], [5.093, 10.213, 11.605], [9.724, 2.888, 8.107], [2.887, 0.908, 7.811], [4.263, 3.494, 6.779], [10.034, 6.24, 5.616], [0.68, 9.272, 9.982], [1.097, 8.88, 12.512], [4.219, 4.968, 6.112], [9.059, 6.359, 10.18], [3.594, 1.781, 8.99], [5.414, 6.66, 10.024], [1.576, 10.454, 15.637], [7.697, 0.242, 5.637], [2.677, 2.862, 11.75], [8.454, 5.959, 5.992], [-0.001, 0.746, 11.737], [2.495, 9.172, 15.312], [0.986, 7.51, 13.362], [3.634, 6.554, 7.974], [2.22, 6.694, 5.81], [9.149, 1.977, 9.321], [1.938, 1.7, 6.725], [7.77, 4.581, 5.402], [6.352, 8.117, 5.896], [4.83, 7.526, 5.752], [6.738, 5.45, 12.101], [8.186, 2.713, 10.45], [4.437, 6.538, 12.454], [3.028, 2.708, 6.023], [8.907, 8.835, 8.776], [8.732, 5.29, 9.06], [8.655, 2.882, 6.919], [7.689, 4.119, 9.684], [1.507, 7.808, 14.917], [6.544, 5.848, 14.829], [2.828, 1.984, 10.386], [10.346, 2.26, 12.408], [7.491, 9.409, 8.28], [9.236, 10.458, 5.193], [0.541, 7.594, 7.71], [0.113, 9.66, 11.471], [6.641, 9.567, 5.164], [3.904, 3.24, 8.371], [10.012, 4.357, 8.741], [6.681, 9.668, 9.676], [6.643, 8.289, 7.479], [4.005, 7.224, 9.385], [5.795, 6.734, 11.6], [1.882, 6.306, 12.77], [7.672, 0.173, 7.271], [9.126, 3.094, 11.742], [0.144, 10.117, 7.478], [0.609, 8.67, 5.309], [5.844, 3.1, 6.608], [0.024, 8.908, 8.558], [0.727, 7.261, 6.11], [7.322, 1.73, 5.084], [3.068, 5.932, 11.771], [3.312, 4.358, 11.526], [2.833, 6.737, 10.391], [1.306, 0.767, 5.553], [0.179, 10.134, 5.847], [5.095, 10.024, 10.006], [0.671, 2.4, 7.526], [10.291, 2.099, 13.996], [3.73, 6.478, 6.376], [7.495, 7.1, 5.35], [4.916, 0.914, 9.242], [7.357, 3.101, 5.991], [5.627, 3.34, 17.983], [5.377, 1.68, 20.027], [7.906, 6.962, 23.324], [1.217, 3.668, 19.202], [3.461, 9.436, 14.073], [9.054, 1.713, 23.751], [2.827, 0.737, 18.501], [9.38, 3.464, 21.938], [7.921, 1.398, 19.621], [8.419, 6.772, 18.542], [3.803, 5.209, 23.749], [1.406, 3.46, 21.746], [1.367, 8.712, 23.704], [1.31, -0.056, 19.541], [9.295, 1.894, 18.176], [9.055, 8.711, 23.752], [6.837, 3.244, 19.619], [6.654, 3.465, 21.739], [6.872, 0.05, 15.972], [4.368, 1.676, 17.675], [1.347, 6.97, 19.464], [7.906, 3.462, 23.325], [3.809, 8.716, 23.748], [6.613, 8.714, 23.693], [5.245, 8.715, 22.218], [3.937, 5.365, 16.498], [10.497, 8.713, 22.229], [3.808, 1.713, 23.748], [7.916, 8.802, 16.632], [4.125, 3.462, 21.931], [4.376, 4.292, 14.076], [1.34, 5.309, 17.902], [7.88, 8.987, 19.584], [4.13, 6.963, 21.938], [1.682, 4.62, 15.104], [5.245, 1.714, 22.218], [7.909, -0.039, 23.325], [1.364, 1.714, 23.706], [10.497, 1.714, 22.23], [2.659, 3.461, 23.328], [6.543, -0.029, 19.704], [10.834, 1.851, 19.983], [9.378, 6.966, 21.933], [6.609, 5.213, 23.696], [2.659, 6.962, 23.329], [6.656, 6.961, 21.737], [1.408, 6.965, 21.745], [5.844, 5.162, 20.01], [4.129, -0.035, 21.932], [10.883, 5.259, 20.169], [8.494, 3.676, 18.719], [2.663, -0.038, 23.33], [3.297, 8.581, 16.552], [6.861, 7.126, 19.666], [0.489, 2.731, 17.464], [3.191, 2.704, 16.194], [5.608, -0.135, 17.912], [1.361, 5.217, 23.697], [5.752, 6.856, 17.989], [9.051, 5.215, 23.748], [5.242, 5.212, 22.22], [4.409, 5.074, 18.456], [6.613, 1.715, 23.692], [5.454, 8.673, 20.128], [0.506, 7.682, 17.647], [0.677, 6.175, 16.239], [8.175, 1.293, 16.663], [9.382, -0.038, 21.939], [1.407, -0.038, 21.749], [6.656, -0.038, 21.739], [9.34, 8.672, 18.224], [10.493, 5.216, 22.224], [5.097, 1.051, 15.826], [4.118, 8.498, 18.372], [7.164, 1.641, 11.039], [6.776, 10.437, 14.009], [1.139, 1.949, 15.529], [2.437, 8.801, 19.578], [9.135, 9.041, 11.716], [10.027, 6.924, 13.588], [7.313, 10.212, 11.905], [10.247, -0.015, 18.199], [9.365, 5.795, 16.121], [3.266, 2.066, 13.021], [1.119, 3.15, 11.978], [7.53, 6.649, 16.516], [3.175, 3.55, 18.952], [4.593, 0.541, 13.595], [3.305, 6.504, 19.205], [6.109, 4.705, 13.675], [10.52, 8.614, 20.051], [6.906, 3.367, 13.942], [8.621, 6.919, 12.052], [3.312, 4.252, 15.411]]}, "run_times": ["melt and quench of 2 cells with the learned potential PET-MAD, 64 runs (166 atoms): 2,154 to 5,784 s each on 4 vCPUs (AMD EPYC, Intel Xeon).", "r²SCAN relaxation, 128 runs (166 atoms): 105 to 1,331 s each on 16 vCPUs (AMD EPYC, Intel Xeon).", "HSE06 single point, 4 runs (166 atoms): 448 to 877 s each on 16 vCPUs (AMD EPYC, Intel Xeon)."]}